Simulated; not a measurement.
{"formula": "La3MgC4", "space_group": "C2/m", "property": "orbital make-up of the electronic states", "method": {"name": "r²SCAN, with Löwdin's projections of the states", "program": "our DFT code", "known_error": "In our tests on 61 crystals, our DFT code and VASP agreed within 0.05 eV on a centre and 1 point on a share nine times in ten, but another choice of orbitals often changes a share by 10 to 60% of itself, and typically moves a centre by 0.1 eV, or by 0.3 for an early metal's d and 0.7 for a metal's p."}, "notes": ["Our DFT code projects the states on free atoms' orbitals, made orthogonal by Löwdin's method, and our own script averages over energy, so counts and shares are approximate.", "A shell's centre is the mean energy of the middle 80% of its filled states, over all its element's atoms, and its marks are the means around their 10% and 90% points. Its count includes its share of the bonds, so a formally empty shell has one too.", "Energies are from the Fermi level, and states are counted down to −12 eV, or −17 for La 5d and C 2p. A shell may have gaps between its marks, so its centre is a mean and needn't be a level. Weight in a distant band can pull a mark far out, and the centre too.", "Densities of states are of both spins, and are converged to about 5%, except beside narrow peaks and in dips. Those at the Fermi level are averaged over about 0.1 eV, so beside a steep edge they take in its tail.", "The rest of the states lies in shells that aren't named, such as most elements' outer s, or in no orbital, as between the atoms. Most metals' empty p shells aren't projected on, so their neighbours' counts and shares take in part of that weight.", "The d shell of La is wide enough to take in part of the neighbours' states, so its weight in the filled states and at the Fermi level can be too high.", "The f shell of La is empty in the free atom, so its count is mixed in from other states, and its weight in the filled states and at the Fermi level depends much on the projection."], "values": {"filled_shells": {"La 5d": {"electrons_per_atom": 2.2, "centre_eV": -2.48, "lower_mark_eV": -7.6, "upper_mark_eV": -0.3}, "La 4f": {"electrons_per_atom": 0.2, "centre_eV": -2.04, "lower_mark_eV": -5.8, "upper_mark_eV": -0.2}, "C 2p": {"electrons_per_atom": 3.1, "centre_eV": -4.34, "lower_mark_eV": -9.1, "upper_mark_eV": -1.4}}, "states_at_the_fermi_level_per_eV_per_atom": 0.5, "mean_states_per_eV_per_atom_in_ranges_from_the_fermi_level": {"−1.5 to 0 eV": 0.44, "−0.3 to 0 eV": 0.48, "0 to 0.3 eV": 0.52, "0 to 1.5 eV": 0.49}, "shares_at_the_fermi_level_percent": {"La 5d": 50, "C 2p": 28, "La 4f": 9, "the rest": 13}, "states_at_the_fermi_level_per_eV_per_atom_of_its_element": {"La 5d": 0.66, "La 4f": 0.12, "C 2p": 0.27}}, "structure": {"cell": {"a": 6.367, "b": 14.329, "c": 4.019, "beta": 128.72}, "sites": [["La", "2a", 0, 0, 0], ["La", "4h", 0, 0.3176, 0.5], ["Mg", "2b", 0, 0.5, 0], ["C", "8j", 0.1363, 0.1306, 0.6562]], "relaxed_in": "r²SCAN", "starting_structure": "a calculated one from the Alexandria database"}, "ground_state": {"method": "r²SCAN", "program": "our DFT code", "energy_above_hull_meV_per_atom": 116, "magnetic_order": "none"}, "notes_on_the_results": {"notes": ["Within 1.5 eV of the Fermi level the density of states, per eV and atom and averaged over about 0.1 eV, is highest (0.66) at −0.75 eV. Within 1.5 eV of the Fermi level it is lowest (0.19) at −1.20 eV."]}, "run_times": {"this_property": ["Our DFT code, r²SCAN single point with density of states (8 atoms, 9×9×9 k-mesh, 17×17×17 k-mesh for the density of states): 73 s on 16 vCPUs (Intel Xeon)."]}}